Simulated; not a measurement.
{"formula": "Au4Al", "space_group": "P2_13", "property": "Bader charges", "method": {"name": "r²SCAN, with Bader's analysis of the density", "program": "our DFT code", "known_error": "In our tests on over 100 crystals, our DFT code's and VASP's mean charges of an element differed by 0.01 e in the median, and by about 0.3 e at most, in perchlorates, where our DFT code's match a calculation with all the electrons."}, "notes": ["Sites are numbered by element in the order of the structure's list, and are given only where an element's atoms differ by 0.05 e or more.", "A Bader charge is not an oxidation state: in a salt it's usually smaller, and in an alloy it also counts how the atoms share the space.", "Our own script averages the atoms' charges, and gives any maximum of the density on a bond between two like atoms of a non-metal or metalloid to those atoms.", "Electrons between the atoms, as in an electride, count as an atom's unless the density has a maximum there.", "The values leave out spin–orbit coupling.", "The remaining notes are on the crystal's structure and ground state.", "The measured crystal that matches it was made under high pressure, and may be only metastable at normal pressure."], "values": {"mean_charges_e": {"Au": -0.49, "Al": 1.98}, "charges_of_unlike_sites_e": {"Au1": -0.98, "Au2": -0.33}, "mean_basin_volumes_Å3": {"Au": 19.7, "Al": 6.3}}, "structure": {"cell": {"a": 6.977}, "sites": [["Au", "4a", 0.0666, 0.0666, 0.0666], ["Au", "12b", 0.0346, 0.8628, 0.6984], ["Al", "4a", 0.6862, 0.6862, 0.6862]], "relaxed_in": "r²SCAN", "starting_structure": "a measured one from the Crystallography Open Database"}, "ground_state": {"method": "r²SCAN", "program": "our DFT code", "energy_above_hull_meV_per_atom": 0, "magnetic_order": "none"}, "run_times": {"this_property": ["Our DFT code, r²SCAN single point with Bader charges (20 atoms, 250 k-points): 57 s on 4 vCPUs (Intel Xeon)."]}}